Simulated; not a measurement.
{"formula": "AgMgIrF6", "space_group": "P-31c", "property": "refractive index and optical absorption", "method": {"name": "r²SCAN by independent particles, moved to HSE06's gap, without excitons, local fields, phonons or spin–orbit coupling", "program": "dft", "known_error": "In our tests on 54 crystals with direct gaps over 1.2 eV, it missed the refractive index measured below the gap by 3% on average, while Abbe numbers were about a quarter too high, and absorption near the edge was often only half the measured."}, "notes": ["If p, d or f levels of Ir form a band edge, spin–orbit coupling mixes them, which can brighten a weak or forbidden transition, though not one that parity forbids.", "If this gap lies between the filled and the empty d levels of Ir, excitations within that shell can absorb light far below it.", "The onsets share the error of HSE06's gap. We have no test on such crystals, and in our tests on nine compounds of Pd, Pt or Ir without moments, none an oxide, fluoride or chloride, HSE06 missed the measured gap by 0.3 eV on average, either way.", "The remaining notes are on the crystal's structure and ground state.", "r²SCAN puts Cu's and Ag's filled d levels too high, so such a compound's gap is typically 1 to 2 eV too narrow, and can close.", "With spin–orbit coupling a gap in r²SCAN is usually too narrow, so it needn't be nearer the real one than the gap without."], "caution": "Some of these results are doubtful; see the notes after them.", "values": {"refractive_index_at_long_wavelengths": 1.6, "electronic_permittivity": 2.56, "refractive_index_at_589_nm": 1.62, "refractive_index_at_589_nm_by_polarisation": {"across c": 1.63, "along c": 1.61}, "birefringence_at_long_wavelengths": 0.021, "birefringence_at_589_nm": 0.02, "abbe_number": 41, "onset_of_direct_absorption_at_1_per_μm_eV": 4.33, "onset_above_band_gap_eV": 0.28, "onset_of_direct_absorption_at_10_per_μm_eV": 4.62, "direct_absorption_at_589_nm_per_μm": 0, "efficiency_of_an_ideal_solar_cell_0.5_μm_thick_by_direct_absorption_percent": 0.0}, "structure": {"cell": {"a": 5.311, "c": 10.401}, "sites": [["Ag", "2b", 0, 0, 0], ["Mg", "2c", "1/3", "2/3", 0.25], ["Ir", "2d", "2/3", "1/3", 0.25], ["F", "12i", 0.0028, 0.3584, 0.1488]], "relaxed_in": "r²SCAN", "starting_structure": "a calculated one from the Alexandria database"}, "ground_state": {"method": "r²SCAN", "program": "dft", "energy_above_hull_meV_per_atom": 59, "magnetic_order": "none"}, "notes_on_the_results": {"notes": ["Every transition is moved up by 1.51 eV, which makes the least direct gap 4.05 eV, as in HSE06. That is also its band gap.", "The transition across r²SCAN's least direct gap, at Γ, is forbidden or nearly so: its Kane energy 2|p|²/m is under 0.01 eV. No transition at that point up to 3.0 eV higher has a mean Kane energy of 1 eV.", "The polarisations' onsets lie close together: their spread, from where one reaches 1 per μm to where all do, is 0.01 eV.", "Up to 11 eV, the mean ε₂, smoothed by 0.1 eV, has peaks of 0.62 at 4.6 eV, 1.3 at 5.5 eV and 4.1 at 9.7 eV.", "Spin–orbit coupling, which is left out, narrows the least direct gap by 0.35 eV, and may move the onsets by as much."]}, "run_times": {"this_property": ["HSE06 single point with band energies (18 atoms, 48 k-points, bands at 4 k-points): 34 s on 16 vCPUs (AMD EPYC).", "r²SCAN single point with independent-particle optics (18 atoms, 75 k-points, 153 bands, k·p interpolation between the k-points): 60 s on 4 vCPUs (AMD EPYC).", "r²SCAN single point with independent-particle optics (18 atoms, 75 k-points, 1 k-point for the optics, 39 empty bands): 17 s on 4 vCPUs (AMD EPYC).", "Together these used 14 vCPU-minutes."]}}